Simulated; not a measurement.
{"material": "amorphous Hf₀.₈Y₀.₂O₁.₁₆N₀.₅ on monolayer WSe₂", "family": "amorphous insulators on monolayer channels", "design": {"channel": "WSe2", "host": "Hf", "guest": "Y", "share": 0.2, "nitrogen": 0.3}, "what": "one periodic stack of amorphous Hf₀.₈Y₀.₂O₁.₁₆N₀.₅ and monolayer WSe₂, with two interfaces", "formula": "Hf36W12Y9H8N23O55Se24", "method": "A stack is periodic, with one perfect trigonal prismatic sheet of 12 formula units between the two faces of a film of the insulator. The film was melted and quenched alone by the learned potential PET-MAD, with every mass set to 25 u, and four hydrogens on each face, which extra anions balance (two H₂O in an oxide). Restraints kept it within 21 Å, the anions apart, and each hydrogen on an anion near its face. That potential, with D3's dispersion, laid the sheet on the film and set the stack's height. Then r²SCAN+rVV10 relaxed its atoms for up to about eight steps at Γ, and r²SCAN at one other k-point lined up the sheet and the film's middle by the potentials at their atoms. The insulator's edges are medians over 6 cells of the glass alone, which PET-MAD quenched and r²SCAN relaxed. They are from PBE0 with 1/ε∞ of exact exchange, in one snapshot of PET-MAD's zero-point and 300 K vibrations. The sheet is cut from the 2H crystal, as r²SCAN+rVV10 relaxes that. Its edges are the free sheet's in HSE06, each moved as spin–orbit coupling moves r²SCAN's. The code is our DFT code, but for the crystal, the spin–orbit shifts and the glass's ε∞, which are VASP's.", "check_against_measurements": {"summary": "This method failed its check, against 20 barriers for holes by photoemission on MoS₂ and WS₂ of one or more layers. A change of insulator was 1.31 eV off (root mean square), where 0.5 was allowed and predicting no change gives 1.28. The values were 1.0 eV off, and the worst, one each of TiO₂ and ZnO, 2.5 eV. Three changes of channel on silica were 0.95 eV off, against 0.57. Six conduction edges by internal photoemission were from 0.4 eV too low to 1.4 eV too high. These figures are from before hydrogen was tethered to the anions in the melt. The channel's gap, which the barrier for electrons subtracts, is unchecked, as are the density, the permittivity and the bonds.", "properties": {}}, "caveats": ["The barriers rest on the dipoles of the film's faces, which the potential and the assumed amount of hydrogen set, and the standard errors leave that out. The potential feels no long-range field, and nothing keeps a film unpolarised. So a stack's barriers are for the film's middle, between faces whose own can differ by 2 eV. An insulator that is grown on a sheet may meet it quite differently, and its screening of the sheet's gap isn't included.", "A stack has a gap if r²SCAN gives it over 0.3 eV at its one k-point. The others are averaged in, and the mean is unsound if they are the majority.", "By our own rule, a cell is partly crystallised if its cations' strongest Bragg peak is over half a perfect crystal's. Glassy ones have 0.15 to 0.4 of it, and some lie between.", "The hybrid's gaps of these glasses can miss those of real films by about 2 eV either way. Silica's is 9.9 eV against a measured 8.9 (Afanas'ev and Stesmans, 2000).", "The quick quench leaves defects in some films, such as molecules of water, or silicon with under four anions."], "this_stack": {"electron_barrier_ev": 1.894, "hole_barrier_ev": 0.613, "r2scan_gap_at_one_k_point_ev": 1.673}, "mean_of_all_stacks": {"electron_barrier_ev": 1.687, "hole_barrier_ev": 0.821, "percent_with_a_gap": 100.0}, "partly_crystallised": false, "strongest_bragg_peak_of_the_cations": 0.367, "closest_pair_across_without_hydrogen": {"atoms": "Se–O", "angstrom": 2.86}, "hydrogens_on_no_anion": 0, "oxygens_with_two_or_more_hydrogens": 0, "quench_ps": 14.4, "structure_from_learned_potential": {"lattice_angstrom": [[11.424, 0.0, 0.0], [-5.712, 9.894, 0.0], [0.0, 0.0, 23.341]], "sites_fractional": [["W", 0.1544, 0.669, 0.076], ["Se", 0.8207, 0.3341, 0.0046], ["Se", 0.8204, 0.3341, 0.1468], ["W", 0.3218, 0.001, 0.0769], ["Se", 0.988, 0.6688, 0.0051], ["Se", 0.9883, 0.6667, 0.1484], ["W", 0.1546, 0.166, 0.0764], ["Se", 0.8234, 0.8368, 0.0084], ["Se", 0.8227, 0.8347, 0.1485], ["W", 0.3219, 0.5011, 0.0764], ["Se", 0.9881, 0.167, 0.0053], ["Se", 0.9904, 0.1705, 0.1479], ["W", 0.4889, 0.8355, 0.0774], ["Se", 0.1555, 0.5014, 0.0049], ["Se", 0.1526, 0.5019, 0.1458], ["W", 0.4904, 0.3331, 0.0758], ["Se", 0.1551, 0.9999, 0.0054], ["Se", 0.156, 0.0018, 0.1488], ["W", 0.6555, 0.6668, 0.0774], ["Se", 0.3222, 0.3338, 0.0053], ["Se", 0.3235, 0.3322, 0.1459], ["W", 0.8223, 0.0032, 0.0779], ["Se", 0.4897, 0.6684, 0.006], ["Se", 0.4882, 0.6675, 0.1476], ["W", 0.6544, 0.1671, 0.0764], ["Se", 0.3228, 0.8348, 0.0053], ["Se", 0.3203, 0.8338, 0.1483], ["W", 0.8211, 0.501, 0.0763], ["Se", 0.4882, 0.166, 0.0046], ["Se", 0.4887, 0.167, 0.1483], ["W", 0.9905, 0.8349, 0.0777], ["Se", 0.6556, 0.5021, 0.0049], ["Se", 0.6541, 0.4988, 0.1479], ["W", 0.9869, 0.334, 0.0758], ["Se", 0.6558, 0.0005, 0.0058], ["Se", 0.6553, 0.0021, 0.1487], ["O", 0.8879, 0.3298, 0.8407], ["O", 0.5494, 0.6701, 0.6641], ["O", 0.722, 0.6798, 0.7602], ["O", 0.8361, 0.06, 0.3303], ["N", 0.0682, 0.0657, 0.4105], ["O", 0.2679, 0.5013, 0.3622], ["N", 0.5566, 0.4067, 0.7167], ["Hf", 0.6485, 0.8095, 0.7215], ["Hf", 0.9786, 0.4967, 0.7959], ["N", 0.1888, 0.5448, 0.8042], ["Y", 0.3428, 0.3079, 0.292], ["O", 0.3857, 0.8377, 0.3283], ["O", 0.7671, 0.6457, 0.6159], ["N", 0.358, 0.8049, 0.4705], ["Hf", 0.4808, 0.0254, 0.4703], ["O", 0.1833, 0.2012, 0.7117], ["Hf", 0.1102, 0.8264, 0.7857], ["Hf", 0.6135, 0.1896, 0.5839], ["O", 0.021, 0.68, 0.7244], ["N", 0.9825, 0.6703, 0.8433], ["O", 0.0571, 0.8705, 0.6105], ["Hf", 0.9658, 0.0415, 0.716], ["O", 0.768, 0.3553, 0.369], ["O", 0.6891, 0.7173, 0.5215], ["Hf", 0.2616, 0.074, 0.3987], ["O", 0.9247, 0.4115, 0.4766], ["O", 0.4374, 0.0257, 0.556], ["O", 0.2728, 0.4488, 0.2451], ["O", 0.299, 0.8603, 0.7735], ["Hf", 0.3084, 0.695, 0.3889], ["Hf", 0.2649, 0.0179, 0.5832], ["Hf", 0.2313, 0.6019, 0.5172], ["O", 0.5052, 0.8643, 0.7111], ["Hf", 0.1223, 0.7859, 0.4714], ["Hf", 0.1194, 0.4227, 0.2983], ["Hf", 0.4291, 0.4956, 0.4119], ["N", 0.3855, 0.1617, 0.7609], ["O", 0.6312, 0.0837, 0.2984], ["O", 0.6634, 0.0059, 0.5444], ["Hf", 0.9623, 0.4939, 0.3965], ["O", 0.6472, 0.1742, 0.7664], ["Hf", 0.8735, 0.472, 0.5475], ["Hf", 0.0684, 0.051, 0.5019], ["O", 0.3275, 0.4541, 0.7106], ["O", 0.2759, 0.8989, 0.6508], ["O", 0.7557, 0.7315, 0.8848], ["Hf", 0.7915, 0.0642, 0.6118], ["Y", 0.8222, 0.1862, 0.4838], ["N", 0.2314, 0.6304, 0.6761], ["Y", 0.7752, 0.5318, 0.6864], ["N", 0.3308, 0.2911, 0.3941], ["O", 0.9683, 0.1835, 0.6578], ["Y", 0.617, 0.9044, 0.3459], ["O", 0.6377, 0.548, 0.4041], ["N", 0.7526, 0.5222, 0.501], ["O", 0.9378, 0.5122, 0.6358], ["Hf", 0.1402, 0.2879, 0.4068], ["Y", 0.1796, 0.8333, 0.3007], ["O", 0.6499, 0.0962, 0.6514], ["O", 0.4712, 0.4233, 0.4954], ["O", 0.9987, 0.868, 0.2841], ["O", 0.499, 0.7115, 0.4042], ["O", 0.9622, 0.833, 0.5013], ["O", 0.1939, 0.9871, 0.8547], ["Hf", 0.4829, 0.1268, 0.3134], ["O", 0.6387, 0.001, 0.4328], ["Hf", 0.6775, 0.6423, 0.3241], ["O", 0.432, 0.1681, 0.6356], ["Hf", 0.873, 0.8332, 0.589], ["N", 0.4655, 0.1262, 0.4007], ["Hf", 0.8018, 0.6967, 0.4513], ["O", 0.9443, 0.6627, 0.4183], ["Hf", 0.8206, 0.2304, 0.3224], ["O", 0.0133, 0.1784, 0.7874], ["O", 0.5931, 0.4452, 0.8411], ["Y", 0.6088, 0.3439, 0.4328], ["O", 0.139, 0.6153, 0.4398], ["Hf", 0.3362, 0.7153, 0.7513], ["O", 0.7904, 0.4701, 0.7759], ["N", 0.8515, 0.2724, 0.5788], ["Y", 0.4568, 0.0254, 0.7059], ["O", 0.6518, 0.7821, 0.2762], ["N", 0.8131, 0.9091, 0.6573], ["Y", 0.564, 0.813, 0.4966], ["Hf", 0.27, 0.3509, 0.5381], ["O", 0.5357, 0.305, 0.2894], ["Hf", 0.2158, 0.1361, 0.7949], ["O", 0.0682, 0.2294, 0.4894], ["Y", 0.4761, 0.5097, 0.7829], ["N", 0.0563, 0.9551, 0.7591], ["O", 0.8007, 0.5997, 0.2808], ["N", 0.2722, 0.4717, 0.4681], ["N", 0.792, 0.8107, 0.3785], ["Hf", 0.3605, 0.5764, 0.6355], ["Hf", 0.1546, 0.3629, 0.7586], ["Hf", 0.7742, 0.6192, 0.8296], ["O", 0.4193, 0.425, 0.6058], ["O", 0.1121, 0.5987, 0.3278], ["O", 0.2775, 0.3352, 0.816], ["Hf", 0.378, 0.2898, 0.676], ["N", 0.2075, 0.1591, 0.568], ["O", 0.1825, 0.8598, 0.3894], ["O", 0.7842, 0.0013, 0.7566], ["O", 0.4842, 0.5166, 0.3205], ["Hf", 0.5802, 0.3045, 0.7825], ["N", 0.2807, 0.0601, 0.3085], ["O", 0.9363, 0.3373, 0.261], ["O", 0.1258, 0.2462, 0.3145], ["N", 0.9731, 0.3658, 0.7305], ["Hf", 0.9478, 0.9755, 0.3427], ["Hf", 0.118, 0.7123, 0.6411], ["Hf", 0.6173, 0.519, 0.5576], ["O", 0.8941, 0.005, 0.5474], ["O", 0.6763, 0.3902, 0.6009], ["O", 0.4941, 0.7018, 0.7861], ["N", 0.2316, 0.9933, 0.4896], ["Hf", 0.0092, 0.3742, 0.6369], ["N", 0.1802, 0.4405, 0.5856], ["N", 0.9891, 0.3288, 0.3774], ["N", 0.6424, 0.2196, 0.4971], ["Hf", 0.8332, 0.1966, 0.7773], ["N", 0.0897, 0.6609, 0.5495], ["O", 0.4123, 0.6807, 0.5608], ["H", 0.3473, 0.5345, 0.2334], ["H", 0.597, 0.7505, 0.2419], ["H", 0.7658, 0.5119, 0.2633], ["H", 0.9253, 0.7828, 0.2695], ["H", 0.2609, 0.9971, 0.8822], ["H", 0.01, 0.6954, 0.8852], ["H", 0.7589, 0.7851, 0.9171], ["H", 0.2223, 0.5531, 0.8455]]}, "structure_after_r2scan": {"lattice_angstrom": [[11.424, 0.0, 0.0], [-5.712, 9.894, 0.0], [0.0, 0.0, 23.341]], "sites_fractional": [["W", 0.1353, 0.6738, 0.0765], ["Se", 0.8021, 0.3415, 0.0048], ["Se", 0.8009, 0.3409, 0.1482], ["W", 0.302, 0.0081, 0.0763], ["Se", 0.9687, 0.6746, 0.0053], ["Se", 0.9692, 0.6741, 0.1484], ["W", 0.1351, 0.1732, 0.0761], ["Se", 0.8037, 0.8436, 0.0064], ["Se", 0.8036, 0.8417, 0.1484], ["W", 0.3017, 0.5073, 0.0765], ["Se", 0.9684, 0.1747, 0.005], ["Se", 0.9704, 0.1758, 0.1486], ["W", 0.4698, 0.8419, 0.0767], ["Se", 0.1351, 0.5073, 0.0047], ["Se", 0.135, 0.5075, 0.148], ["W", 0.4698, 0.3405, 0.0756], ["Se", 0.1353, 0.0073, 0.0045], ["Se", 0.1362, 0.0082, 0.1485], ["W", 0.6363, 0.6747, 0.0765], ["Se", 0.3021, 0.3408, 0.0045], ["Se", 0.3029, 0.339, 0.1467], ["W", 0.8029, 0.0092, 0.0773], ["Se", 0.4694, 0.6747, 0.0049], ["Se", 0.469, 0.6744, 0.1474], ["W", 0.6354, 0.1742, 0.0763], ["Se", 0.3025, 0.8409, 0.0051], ["Se", 0.3018, 0.8412, 0.1483], ["W", 0.8013, 0.5075, 0.0766], ["Se", 0.469, 0.1736, 0.0042], ["Se", 0.469, 0.1743, 0.1479], ["W", 0.9703, 0.842, 0.0769], ["Se", 0.6363, 0.5087, 0.0045], ["Se", 0.6342, 0.5069, 0.1481], ["W", 0.9684, 0.3415, 0.0767], ["Se", 0.6365, 0.0077, 0.0051], ["Se", 0.6359, 0.0086, 0.1487], ["O", 0.8912, 0.3225, 0.8397], ["O", 0.5564, 0.6631, 0.6652], ["O", 0.7274, 0.6777, 0.7611], ["O", 0.8418, 0.0581, 0.3299], ["N", 0.074, 0.0647, 0.4089], ["O", 0.2719, 0.4979, 0.3622], ["N", 0.5639, 0.4036, 0.7177], ["Hf", 0.6534, 0.8061, 0.7216], ["Hf", 0.9837, 0.4927, 0.7974], ["N", 0.1942, 0.5396, 0.8042], ["Y", 0.3494, 0.3062, 0.2925], ["O", 0.3905, 0.8354, 0.3292], ["O", 0.7749, 0.6439, 0.6164], ["N", 0.3602, 0.8005, 0.4708], ["Hf", 0.4783, 0.0222, 0.471], ["O", 0.189, 0.1937, 0.7124], ["Hf", 0.1173, 0.8237, 0.7861], ["Hf", 0.6181, 0.1871, 0.5846], ["O", 0.0259, 0.6783, 0.7251], ["N", 0.9868, 0.6677, 0.8441], ["O", 0.0619, 0.8663, 0.6103], ["Hf", 0.9714, 0.0368, 0.7159], ["O", 0.7718, 0.3505, 0.3679], ["O", 0.6966, 0.7177, 0.5225], ["Hf", 0.2664, 0.0727, 0.398], ["O", 0.9248, 0.4084, 0.4755], ["O", 0.4434, 0.0201, 0.5576], ["O", 0.2922, 0.4811, 0.2457], ["O", 0.3076, 0.8587, 0.7753], ["Hf", 0.3128, 0.6909, 0.3891], ["Hf", 0.2714, 0.0146, 0.5836], ["Hf", 0.2365, 0.5992, 0.5171], ["O", 0.5093, 0.859, 0.7104], ["Hf", 0.1267, 0.783, 0.471], ["Hf", 0.1267, 0.4247, 0.2962], ["Hf", 0.4345, 0.4947, 0.4124], ["N", 0.3907, 0.1606, 0.7616], ["O", 0.636, 0.0806, 0.2968], ["O", 0.6706, 0.0053, 0.545], ["Hf", 0.9662, 0.4919, 0.3958], ["O", 0.6508, 0.1717, 0.7666], ["Hf", 0.8792, 0.472, 0.5471], ["Hf", 0.0729, 0.0497, 0.5016], ["O", 0.333, 0.4474, 0.7096], ["O", 0.2807, 0.8955, 0.6522], ["O", 0.7564, 0.7286, 0.8865], ["Hf", 0.7997, 0.0646, 0.6115], ["Y", 0.8227, 0.1833, 0.4824], ["N", 0.2367, 0.6264, 0.6771], ["Y", 0.7819, 0.5303, 0.6873], ["N", 0.3371, 0.2909, 0.3931], ["O", 0.9749, 0.185, 0.6606], ["Y", 0.6214, 0.9026, 0.3466], ["O", 0.6435, 0.5475, 0.4034], ["N", 0.7561, 0.5204, 0.5013], ["O", 0.9428, 0.5098, 0.6363], ["Hf", 0.144, 0.2872, 0.405], ["Y", 0.1865, 0.8301, 0.3017], ["O", 0.6575, 0.0946, 0.6521], ["O", 0.477, 0.4268, 0.4956], ["O", 0.0016, 0.8602, 0.2836], ["O", 0.503, 0.7103, 0.4046], ["O", 0.9694, 0.8318, 0.5009], ["O", 0.2068, 0.9837, 0.8548], ["Hf", 0.4919, 0.1282, 0.3138], ["O", 0.6406, 0.9986, 0.4333], ["Hf", 0.6827, 0.6407, 0.3237], ["O", 0.4375, 0.1645, 0.6363], ["Hf", 0.878, 0.8302, 0.5881], ["N", 0.4713, 0.1271, 0.4002], ["Hf", 0.8068, 0.6958, 0.4513], ["O", 0.9473, 0.6593, 0.4185], ["Hf", 0.8269, 0.2284, 0.3203], ["O", 0.0177, 0.1762, 0.7863], ["O", 0.5979, 0.4444, 0.8424], ["Y", 0.6148, 0.3435, 0.4328], ["O", 0.1424, 0.6122, 0.4395], ["Hf", 0.3422, 0.7134, 0.7521], ["O", 0.7954, 0.4685, 0.7775], ["N", 0.8578, 0.2702, 0.5783], ["Y", 0.4641, 0.0238, 0.7063], ["O", 0.6565, 0.7811, 0.2757], ["N", 0.8191, 0.9081, 0.6568], ["Y", 0.5695, 0.8139, 0.497], ["Hf", 0.2767, 0.3481, 0.5375], ["O", 0.5442, 0.3056, 0.288], ["Hf", 0.2202, 0.133, 0.7957], ["O", 0.0776, 0.2286, 0.4886], ["Y", 0.4796, 0.5063, 0.7835], ["N", 0.0597, 0.9512, 0.762], ["O", 0.7962, 0.5882, 0.2788], ["N", 0.2756, 0.4707, 0.4679], ["N", 0.796, 0.8095, 0.3783], ["Hf", 0.367, 0.5749, 0.6355], ["Hf", 0.1593, 0.3589, 0.7571], ["Hf", 0.7785, 0.6167, 0.8301], ["O", 0.4241, 0.4197, 0.6061], ["O", 0.1166, 0.5982, 0.327], ["O", 0.2809, 0.3337, 0.8157], ["Hf", 0.3848, 0.287, 0.6771], ["N", 0.2122, 0.154, 0.5671], ["O", 0.1841, 0.8579, 0.3892], ["O", 0.7893, 0.9957, 0.7571], ["O", 0.4891, 0.5184, 0.3201], ["Hf", 0.5849, 0.3021, 0.7841], ["N", 0.289, 0.0595, 0.3075], ["O", 0.943, 0.3352, 0.2586], ["O", 0.1348, 0.2496, 0.3109], ["N", 0.977, 0.3669, 0.7307], ["Hf", 0.9524, 0.9721, 0.3418], ["Hf", 0.1224, 0.7092, 0.6419], ["Hf", 0.6224, 0.5182, 0.5589], ["O", 0.9003, 0.004, 0.5474], ["O", 0.6814, 0.3884, 0.6006], ["O", 0.5001, 0.6999, 0.787], ["N", 0.2423, 0.9923, 0.4886], ["Hf", 0.0151, 0.373, 0.636], ["N", 0.1887, 0.4382, 0.586], ["N", 0.994, 0.3279, 0.3754], ["N", 0.6427, 0.2154, 0.4977], ["Hf", 0.8378, 0.1935, 0.7748], ["N", 0.0923, 0.6556, 0.5496], ["O", 0.4184, 0.6798, 0.5614], ["H", 0.3748, 0.5507, 0.2641], ["H", 0.5989, 0.7501, 0.2421], ["H", 0.7532, 0.493, 0.2689], ["H", 0.9307, 0.7763, 0.2671], ["H", 0.2858, 0.9947, 0.8744], ["H", 0.0154, 0.6958, 0.8855], ["H", 0.7535, 0.8084, 0.8962], ["H", 0.2277, 0.5443, 0.8452]]}, "definitions": "The barrier for holes is the channel's valence edge less the insulator's, and that for electrons is the insulator's conduction edge less the channel's. By our own rule, the glass's valence edge passes over one filled level for every 20 anions, which in oxides usually puts it 0.2 to 0.7 eV under the highest, and with nitrogen can put it further. Its conduction edge passes over up to as many empty levels that are spread over fewer than ten atoms.", "run_times": ["r²SCAN and HSE06 on the channel in our DFT code, 2 runs (3 to 12 atoms): 24 to 45 s each on 16 vCPUs (AMD EPYC, Intel Xeon).", "melt, quench and vibrations of the glass with PET-MAD, 6 runs (106 atoms): 1,800 to 2,693 s each on 4 vCPUs (AMD EPYC).", "r²SCAN relaxation of the glass in our DFT code, 6 runs (106 atoms): 135 to 585 s each on 16 vCPUs (AMD EPYC).", "levels of the glass in our DFT code, once with HSE06 and twice with dielectric-dependent PBE0, 6 runs (106 atoms): 565 to 1,145 s each on 16 vCPUs (AMD EPYC).", "melt and quench of the film with PET-MAD, 16 runs (131 atoms): 1,920 to 2,799 s each on 4 vCPUs (AMD EPYC).", "relaxation of the sheet on the film with PET-MAD and D3, 16 runs (167 atoms): 515 to 703 s each on 4 vCPUs (AMD EPYC).", "r²SCAN+rVV10 relaxation of the stack in our DFT code, 16 runs (167 atoms): 125 to 230 s each on 16 vCPUs (AMD EPYC)."]}